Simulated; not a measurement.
{"formula": "K2BaOsO5", "space_group": "Immm", "property": "magnetic ground state among collinear orders", "method": {"name": "r²SCAN", "program": "dft", "known_error": "On insulators without a U in our tests, it told rightly whether a magnet has a net moment or is an antiferromagnet in 124 of 135, missed measured ordered moments by 0.4 μB on average, and gave an order to 9 of 22 that really have none. Its competing phases and elements may have used any of our builds. Put on one zero, their energies agreed within 0.13 meV per atom in nine of ten, but about one magnetic run in fifty ended in another state."}, "notes": ["The moments are spins alone, and a site's is that within a sphere whose radius is about 0.4 of its atom's shortest bond. That holds only a third to three quarters of a 4d or 5d ion's spin.", "A label such as O2 counts that element's sites, in the structure's order.", "The values with spin–orbit coupling rest on a further run, with no atom moved and the spins started along c. All the others leave it out.", "The magnetic orders were compared without spin–orbit coupling, which is strong on Os, and can change which is lowest."], "caution": "Some of these results are doubtful; see the notes after them.", "structure": {"cell": {"a": 3.883, "b": 5.896, "c": 12.534}, "sites": [["K", "4i", 0, 0, 0.2812], ["Ba", "2b", 0, 0.5, 0.5], ["Os", "2d", 0.5, 0, 0.5], ["O", "2c", 0.5, 0.5, 0], ["O", "8l", 0, 0.2688, 0.1069]], "relaxed_in": "r²SCAN", "starting_structure": "a calculated one from the Alexandria database"}, "values": {"magnetic_order": "antiferromagnetic", "kind_of_order_is_decided_in_this_method": true, "net_moment_μB_per_formula_unit": 0.0, "site_moments_μB": {"Os": [0.73, -0.73], "O2": [0.07, -0.07]}, "with_spin_orbit": {"sizes_of_spin_moments_μB": {"Os": 0.69}}, "without_it_on_the_same_k_points": {"sizes_of_spin_moments_μB": {"Os": 0.73}}, "list_of_orders": [{"order": "the ground state's order (spins opposed in all of the Os–Os pairs at 3.90 Å, all at 5.90 Å and half at 7.19 Å)", "energy_meV_per_magnetic_atom": -93}, {"order": "spins opposed in all of the Os–Os pairs at 3.90 Å, none at 5.90 Å and half at 7.19 Å", "energy_meV_per_magnetic_atom": -91}, {"order": "parallel spins", "energy_meV_per_magnetic_atom": 0}, {"order": "spins opposed in none of the Os–Os pairs at 3.90 Å, none at 5.90 Å and all at 7.19 Å", "energy_meV_per_magnetic_atom": 0.5}]}, "ground_state": {"method": "r²SCAN", "program": "dft", "energy_above_hull_meV_per_atom": 0}, "notes_on_the_results": {"notes": ["By their coarse meshes of k-points, the list's energies can be several meV off.", "Spins are opposed in all of the Os–Os pairs at 3.88 Å. The spins form alternating (110) layers, 3.2 Å apart. The pairs that O bridges at over 140° are Os–O–Os at 3.88 Å (180°), all opposed.", "This is the lowest state found from six collinear starts. The list's distances and energies, per Os, are from rougher runs with fewer k-points, on the structure relaxed from parallel spins. With the two compared states relaxed and with the full k-points, this state lies 94 meV per Os below parallel spins. The list leaves out further states, from +17.8 up.", "Without a U, the gap in r²SCAN of a compound with moments on an open d shell can be several times too narrow."]}}